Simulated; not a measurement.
{"formula": "TiNbPt2", "space_group": "P4/mmm", "property": "magnetic ground state among collinear orders", "method": {"name": "r²SCAN", "program": "dft", "known_error": "On metals with no moment on V to Ni or in an f shell in our tests, it told rightly whether a magnet has a net moment or is an antiferromagnet in 4 of 7, gave moments to 7 of 18 that have no magnetic order, and made weak magnets' moments several times too large. Its competing phases and elements may have used any of our builds. Put on one zero, their energies agreed within 0.13 meV per atom in nine of ten, but about one magnetic run in fifty ended in another state."}, "notes": ["The moments are spins alone, and a site's is that within a sphere whose radius is about 0.4 of its atom's shortest bond.", "The values with spin–orbit coupling rest on a further run, with no atom moved and the spins started along c. All the others leave it out.", "The polarisation is averaged over about 0.1 eV.", "r²SCAN can give a metal moments that are too large, or that the real one lacks, and can choose the wrong order."], "caution": "Some of these results are doubtful; see the notes after them.", "structure": {"cell": {"a": 2.805, "c": 8.009}, "sites": [["Ti", "1a", 0, 0, 0], ["Nb", "1b", 0, 0, 0.5], ["Pt", "2h", 0.5, 0.5, 0.2433]], "relaxed_in": "r²SCAN", "starting_structure": "a calculated one from the Alexandria database"}, "values": {"magnetic_order": "ferromagnetic", "kind_of_order_is_decided_in_this_method": false, "net_moment_μB_per_formula_unit": 0.7, "magnetisation_T": 0.13, "site_moments_μB": {"Ti": 0.61}, "spin_polarisation_at_fermi_level_percent": 11, "with_spin_orbit": {"sizes_of_spin_moments_μB": {"Ti": 0.6}, "net_spin_moment_μB_per_formula_unit": 0.69}, "without_it_on_the_same_k_points": {"sizes_of_spin_moments_μB": {"Ti": 0.61}, "net_spin_moment_μB_per_formula_unit": 0.71}, "list_of_orders": [{"order": "parallel spins", "energy_meV_per_magnetic_atom": 0}, {"order": "spins opposed in none of the Ti–Ti pairs at 2.81 Å, none at 3.97 Å and all at 8.01 Å", "energy_meV_per_magnetic_atom": 1.5}, {"order": "spins opposed in 1/4 of the Ti–Ti pairs at 2.81 Å, half at 3.97 Å and none at 8.01 Å", "energy_meV_per_magnetic_atom": 11.1}, {"order": "spins opposed in half of the Ti–Ti pairs at 2.81 Å, half at 3.97 Å and none at 8.01 Å (0.5 μB on Ti)", "energy_meV_per_magnetic_atom": 28}]}, "ground_state": {"method": "r²SCAN", "program": "dft", "energy_above_hull_meV_per_atom": 13}, "notes_on_the_results": {"notes": ["By their coarse meshes of k-points, the list's energies can be several meV off.", "The magnetic order is undecided, since the lowest states are too close to rank with confidence. One of them has opposed spins and no net moment, and the values are for another.", "This is the lowest state found from ten collinear starts. The list's distances and energies, per Ti, are from rougher runs with fewer k-points, on the structure relaxed from parallel spins. With the full k-points, and relaxed only where that promised a gain, the best other state lies 0.3 meV per Ti higher. The list leaves out further states, from +39 up."]}}